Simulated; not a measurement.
{"formula": "Sc9Te2", "space_group": "Cmc2_1", "property": "pair of antisites", "of": {"defect": "Sc and Te on each other's sites", "charge": 0}, "method": {"name": "r²SCAN supercell, relaxed in a fixed cell", "program": "dft", "known_error": "It wasn't checked against measurement; in our tests larger cells changed it by up to 0.52 eV, and may change it by more where the two atoms aren't neighbours or leave their sites."}, "notes": ["Two nearby atoms of unlike elements, from among Sc and Te, were exchanged in a ferrimagnetic supercell of 88 atoms that repeats every 8.7 Å, and all atoms were relaxed in the fixed cell.", "An element's sites are numbered in the order in which the structure lists them.", "The values leave out spin–orbit coupling."], "caution": "Some of these results are doubtful; see the notes after them.", "structure": {"cell": {"a": 7.769, "b": 15.61, "c": 17.397}, "sites": [["Sc", "4a", 0, 0.0144, 0], ["Sc", "4a", 0, 0.068, 0.2078], ["Sc", "4a", 0, 0.1368, 0.768], ["Sc", "4a", 0, 0.1825, 0.3692], ["Sc", "4a", 0, 0.2251, 0.5907], ["Sc", "4a", 0, 0.2647, 0.0777], ["Sc", "4a", 0, 0.3254, 0.8626], ["Sc", "4a", 0, 0.3872, 0.3067], ["Sc", "4a", 0, 0.4234, 0.715], ["Sc", "4a", 0, 0.4755, 0.4862], ["Sc", "8b", 0.2176, 0.0117, 0.3446], ["Sc", "8b", 0.2179, 0.2384, 0.2321], ["Sc", "8b", 0.2191, 0.1744, 0.9248], ["Sc", "8b", 0.2189, 0.4259, 0.1514], ["Te", "8b", 0.2469, 0.3802, 0.59], ["Te", "8b", 0.2485, 0.3694, 0.9868]], "relaxed_in": "r²SCAN", "starting_structure": "a calculated one from the Materials Project"}, "values": {"energy_to_exchange_two_nearby_atoms_eV": 2.0}, "ground_state": {"method": "r²SCAN", "program": "dft", "energy_above_hull_meV_per_atom": 1, "magnetic_order": "ferrimagnetic", "kind_of_order_is_decided_in_this_method": false}, "notes_on_the_results": {"notes": ["Those differ slightly, which adds to the error of any difference between the runs, and can by itself fail a check.", "The cheapest pair is Sc9–Te1 (2.98 Å), whose exchange takes 2.00 eV.", "The mean distance to the atoms that were nearest to each site goes from 3.11 to 3.06 Å with Te on Sc9's site (6 Sc and 1 Te, which end at 2.86 to 3.66 Å) and from 3.04 to 3.15 Å with Sc on Te1's site (8 Sc and 1 Te, which end at 2.86 to 3.32 Å). Those atoms are each site's nearest before the swap, and needn't be so afterwards. The distances that shorten by 0.4 Å or more, to under 3.6 Å, are 1 Sc–Te from 3.30 to 2.88 Å, 1 Sc–Te from 3.84 to 3.07 Å and 1 Sc–Te from 3.89 to 3.35 Å. In all, 1 Te and 1 Sc move by 0.7 Å.", "The exchanged atoms' moments: Sc +0.3 μB, against +0.1 on its own site. Each is counted in a sphere whose size follows the atom's shortest bond, so part of a change can come from that. It has a net moment of 0.93 μB.", "A learned potential (PET-OMat) gave DFT its first guesses, and found no other low minimum by pushing the atoms around this pair, leaving aside any in which it goes back. Also relaxed: Sc7–Te2 (2.98 Å), 0.14 eV higher; Sc4–Te2 (2.94 Å), 0.30 eV higher; Sc2–Te1 (2.95 Å), 0.35 eV higher; Sc3–Te1 (5.26 Å), 0.41 eV higher; Sc8–Te2 (5.29 Å), 0.42 eV higher; another Sc8–Te2 (5.29 Å), 0.42 eV higher; Sc8–Te1 (5.29 Å), 0.45 eV higher; Sc8–Te1 (5.58 Å), 0.52 eV higher; another Sc8–Te1 (5.58 Å), 0.52 eV higher; Sc3–Te1 (5.43 Å), 0.52 eV higher; Sc3–Te2 (5.27 Å), 0.52 eV higher; Sc3–Te1 (5.94 Å), 0.57 eV higher; and 23 more. Part of that comparison is only on the relaxation's coarser k-points. Further pairs were relaxed only with that potential, which puts Sc5–Te2 (3.04 Å), Sc10–Te2 (3.10 Å), Sc1–Te1 (3.00 Å) and Sc6–Te1 (3.01 Å) higher, though it can misrank them.", "The remaining notes are on the crystal's structure and ground state.", "DFT often gives a metal weak moments that the real one lacks, so this one's may not be real."]}, "run_times": {"this_property": ["The learned potential PET-OMat, relaxations of a supercell with an antisite pair (88 atoms, 40 defect positions): 3.5 min on 16 vCPUs (AMD EPYC).", "r²SCAN relaxation in a fixed cell, 35 runs (88 atoms, 12 k-points, spin-polarised): from 7.4 min (4 steps) to 48 min (6 steps) on 16 vCPUs (AMD EPYC), summing to 11 h.", "r²SCAN single point, 70 runs (spin-polarised): from 2.2 min (44 atoms, 24 k-points) to 36 min (88 atoms, 12 k-points) on 16 vCPUs, summing to 17 h.", "r²SCAN single point, with its SCF unconverged, 2 runs (88 atoms, 12 k-points, spin-polarised): 80 to 88 min each on 16 vCPUs (AMD EPYC).", "r²SCAN single point, 2 runs (88 atoms, 12 k-points, spin-polarised): 3.2 to 3.4 h each on 32 vCPUs (Intel Xeon).", "Together these used 713 vCPU-hours.", "Its runs, timed or not, include those on the perfect crystal."]}}